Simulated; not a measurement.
{"formula": "Mg3ZnGa3Ge2", "space_group": "P-62m", "property": "plasma frequency and Fermi velocity", "method": {"name": "r²SCAN", "program": "The DFT code and BoltzTraP2 26.3.1", "known_error": "In our tests on 28 metals, its plasma frequencies missed the measured ones by 13% in the median and were mostly too high, most of all in the magnets Fe and FeSn, at 1.7 and 2.6 times the measured."}, "notes": ["BoltzTraP2 interpolated the bands from 680 irreducible k-points. The sums over the Fermi surface are at 300 K, without spin–orbit coupling. The plasma frequency is Drude's, unscreened. All electrons are taken to have one mean free path λ, which isn't calculated. Correlations that make electrons heavier are left out."], "values": {"plasma_frequency_eV": 5.49, "rms_fermi_velocity_1e5_m_per_s": 8.34, "resistivity_times_mean_free_path_1e-16_ohm_m2": 14.4, "lowest_plasma_frequency_eV": 5.38, "highest_plasma_frequency_eV": 5.71, "resistivity_times_mean_free_path_along_best_axis_1e-16_ohm_m2": 13.6, "resistivity_times_mean_free_path_along_worst_axis_1e-16_ohm_m2": 14.9}, "structure": {"cell": {"a": 6.813, "c": 4.054}, "sites": [["Mg", "3f", 0.4097, 0, 0], ["Zn", "1a", 0, 0, 0], ["Ga", "3g", 0.7519, 0, 0.5], ["Ge", "2d", "1/3", "2/3", 0.5]], "relaxed_in": "r²SCAN", "starting_structure": "a calculated one from the Alexandria database"}, "ground_state": {"method": "r²SCAN", "program": "dft", "energy_above_hull_meV_per_atom": 80, "magnetic_order": "none"}, "notes_on_the_results": {"notes": ["The plasma frequency is 5.38 eV in the ab plane and 5.71 along c, with a root mean square of 5.49. On their own k-mesh, these sums have 0.30 states per eV and atom at the Fermi level.", "The resistivity times λ is 14.9 × 10⁻¹⁶ Ω m² in the ab plane and 13.6 along c, with a harmonic mean of 14.4."]}, "run_times": {"this_property": ["r²SCAN single point with band energies, 2 runs (9 atoms, 360 k-points): 14 s (bands at 56 k-points) and 19 s (bands at 126 k-points) on 4 vCPUs (AMD EPYC).", "r²SCAN single point with band energies, 5 runs (9 atoms, 360 k-points): from 9 s (bands at 288 k-points) to 19 s (bands at 680 k-points) on 16 vCPUs (AMD EPYC), summing to 75 s.", "BoltzTraP2, band interpolation and Boltzmann transport, 4 runs (9 atoms, 7 bands): from 11 s (126 irreducible k-points) to 22 s (680 irreducible k-points) on 4 vCPUs (AMD EPYC), summing to 62 s.", "Together these used 26 vCPU-minutes."]}}